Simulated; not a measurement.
{"formula": "WO2", "space_group": "Pnma", "property": "spin–orbit splittings at the band edges", "method": {"name": "r²SCAN with spin–orbit coupling", "program": "dft", "known_error": "In our tests on 11 semiconductors with no atom heavier than tellurium, r²SCAN's split-off energies were typically 5% under the measured ones (in Carrier and Wei, arXiv:cond-mat/0403409), while its gaps are usually too narrow, and its spin splittings have had only one test against measurement (Sakano et al., arXiv:1205.3005)."}, "notes": ["The bands, and so the gap, were made self-consistent with spin–orbit coupling, with no atom moved.", "The crystal has an inversion, which with time reversal keeps every level twofold, so no band's spins are split.", "Coordinates of k are in the reciprocal axes of the conventional cell.", "The remaining notes are on the crystal's structure and ground state.", "A real form can lie above another if it is made at high pressure or temperature. DFT can also misrank two forms, as r²SCAN puts rutile above anatase, and hcp Co above bcc.", "A U works against bonds between atoms of Mo or W, and favours moments in their place. There are such bonds in this crystal, whose energy above the hull may therefore be much too high, unless the competing phases have them too.", "In our tests on oxides, the gap in r²SCAN with a U missed measured ones by 0.5 eV on average, and was about as often too wide as too narrow."], "caution": "The crystal's structure or ground state is in some doubt; see the notes after the results.", "values": {"r²SCAN_gap_without_the_coupling_eV": 0.83, "r²SCAN_gap_with_the_coupling_eV": 0.82, "valence_top_at": "zone-boundary point k = (0, 0.5, 0.5)", "conduction_bottom_at": "near k = (0, 0.08, 0)", "valence_spin_splitting_meV": 0, "valence_spin_splitting_coefficient_α_eV_Å": 0, "conduction_spin_splitting_meV": 0, "conduction_spin_splitting_coefficient_α_eV_Å": 0}, "structure": {"cell": {"a": 9.709, "b": 8.457, "c": 4.787}, "sites": [["W", "4c", 0.1349, 0.25, 0.0212], ["W", "8d", 0.134, 0.6012, 0.5069], ["O", "4c", 0.2943, 0.25, 0.3053], ["O", "4c", 0.4592, 0.25, 0.7458], ["O", "8d", 0.0441, 0.0865, 0.279], ["O", "8d", 0.1991, 0.0722, 0.777]], "relaxed_in": "r²SCAN+U (U = 3 eV on W)", "starting_structure": "a calculated one from the Open Quantum Materials Database"}, "ground_state": {"method": "r²SCAN+U", "program": "dft", "energy_above_hull_meV_per_atom": 70, "magnetic_order": "none"}, "notes_on_the_results": {"notes": ["Without the coupling, neither edge is a threefold level that lies clear of the other bands, so no split-off energy is given.", "The remaining notes are on the crystal's structure and ground state.", "The crystal lies 70 meV per atom above another structure of this formula, one from the Materials Project in space group P4_2/mnm.", "One compound that might be among its lowest competing phases, W₈O₂₁ (from the Materials Project, space group Pbam, with 116 atoms in its primitive cell), went uncalculated, so the energy above the hull may be too low.", "The lowest calculated mixture of competing phases rests on the fitted energy of W, with which that metal's compounds are usually off by 0.1 eV for each of its atoms, and seldom by over 0.3. Alloys and other metal-rich compounds of W are left out in r²SCAN+U, and one of them might lower the mixture."]}, "run_times": {"this_property": ["r²SCAN single point (36 atoms, 24 k-points): 15 s on 4 vCPUs (Intel Xeon).", "r²SCAN single point (36 atoms, 108 k-points): 15 s on 16 vCPUs (Intel Xeon).", "r²SCAN single point with band energies, 2 runs (36 atoms, 60 k-points): 8 s (bands at 15 k-points) and 64 s (bands at 88 k-points) on 16 vCPUs.", "r²SCAN+SOC single point with band energies (36 atoms, 54 k-points, with a search for the band edges over many further k-points): 41 s on 16 vCPUs (Intel Xeon).", "Together these used 35 vCPU-minutes."]}}